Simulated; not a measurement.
{"formula": "Na2GeS3", "space_group": "P2_1/c", "property": "Bader charges", "method": {"name": "r²SCAN, with Bader's analysis of the density", "program": "our DFT code", "known_error": "In our tests on over 100 crystals, our DFT code's and VASP's mean charges of an element differed by 0.01 e in the median, and by about 0.3 e at most, in perchlorates, where our DFT code's match a calculation with all the electrons."}, "notes": ["Sites are numbered by element in the order of the structure's list, and are given only where an element's atoms differ by 0.05 e or more.", "A Bader charge is not an oxidation state: in a salt it's usually smaller, and in an alloy it also counts how the atoms share the space.", "Our own script averages the atoms' charges, and gives any maximum of the density on a bond between two like atoms of a non-metal or metalloid to those atoms.", "The remaining notes are on the crystal's structure and ground state.", "The gap in r²SCAN is typically 20 to 30% too narrow, by our tests."], "caution": "The crystal's structure or ground state is in some doubt; see the notes after the results.", "values": {"mean_charges_e": {"Na": 0.87, "Ge": 1.42, "S": -1.05}, "charges_of_unlike_sites_e": {"S1": -1.14, "S2": -1.09, "S3": -0.93}, "mean_basin_volumes_Å3": {"Na": 10.2, "Ge": 12.8, "S": 35.9}}, "structure": {"cell": {"a": 6.878, "b": 15.345, "c": 5.821, "beta": 113.61}, "sites": [["Na", "4e", 0.0499, 0.1671, 0.0155], ["Na", "4e", 0.2804, 0.5312, 0.1645], ["Ge", "4e", 0.4503, 0.1708, 0.6468], ["S", "4e", 0.115, 0.1435, 0.5485], ["S", "4e", 0.326, 0.5671, 0.6717], ["S", "4e", 0.4805, 0.6925, 0.1996]], "relaxed_in": "r²SCAN", "starting_structure": "a calculated one from the Materials Project"}, "ground_state": {"method": "r²SCAN", "program": "our DFT code", "energy_above_hull_meV_per_atom": 0, "magnetic_order": "none"}, "notes_on_the_results": {"notes": ["The remaining notes are on the crystal's structure and ground state.", "Learned potentials relaxed some other structures of this formula and put them higher, and DFT didn't calculate them, so one may still be lower."]}, "run_times": {"this_property": ["Our DFT code, r²SCAN single point with Bader charges (24 atoms, 84 k-points): 19 s on 16 vCPUs (AMD EPYC)."]}}